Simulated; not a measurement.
{"material": "amorphous Ga₀.₇Ta₀.₃O₁.₈ on GaN", "family": "amorphous insulators on GaN and silicon carbide", "design": {"channel": "GaN", "host": "Ga", "guest": "Ta", "share": 0.3, "nitrogen": 0}, "what": "one cell of amorphous Ga₀.₇Ta₀.₃O₁.₈", "formula": "Ga28Ta12O72", "method": "Quenched from the melt with the learned potential PET-MAD, which also gave the vibrations, and relaxed with its cell in r²SCAN (our DFT code). The gap with vibrations is from one snapshot, so its difference from the gap at rest is noisy. A gap is at Γ. It passes over one filled level for every 20 anions, and up to as many empty ones that are spread over fewer than ten atoms. The optical permittivity is from r²SCAN in VASP.", "check_against_measurements": {"summary": "Barriers for holes were compared with 18 photoemission values from three groups, mostly of simple oxides on GaN. A change of insulator within one group's values was 0.63 eV off, against 1.03 eV for predicting no change, but among the metal oxides alone it was hardly better than predicting no change. Barriers for electrons failed the same check (1.6 eV off, no better than no change), and oxynitrides, the interface's own dipole and the other properties are unchecked.", "properties": {"barrier for holes": {"bar": "missed, with an error in a change of 0.63 eV, where 0.5 was allowed and predicting no change gives 1.03", "least_change_taken_as_resolved": "0.65 eV"}}, "failed": {"barrier for electrons": "an error in a change of 1.63 eV, against a bar of 0.50 and 1.60 for predicting no change"}}, "caveats": ["The hybrid's gaps of these glasses can miss those of real films by about 2 eV either way. Silica's is 9.9 eV against a measured 8.9 (Afanas'ev and Stesmans, 2000), and MgO's barriers on GaN are 2.3 eV for holes and 0.1 for electrons, against a measured 1.2 and 2.8 (Supardan and colleagues, 2019)."], "caution": "Some of these results are doubtful; see the notes after them.", "quench_ps": 14.4, "partly_crystallised": false, "density_g_cm3": 5.911, "optical_permittivity_zz": 3.552, "gap_ev": {"r2scan": 3.452, "hse06": 4.619, "dielectric_dependent_pbe0": 5.688, "dielectric_dependent_pbe0_with_vibrations": 5.404}, "cations": {"Ga": {"anions_around": 4.536, "median_bond_angstrom": 1.898}, "Ta": {"anions_around": 5.5, "median_bond_angstrom": 1.954}}, "largest_force_left_ev_angstrom": 0.043, "structure_from_learned_potential": {"lattice_angstrom": [[11.444, 0.0, 0.0], [0.0, 11.444, 0.0], [0.0, 0.0, 11.444]], "sites_fractional": [["O", 0.5253, 0.8074, 0.0414], ["O", 0.3887, 0.4091, 0.1541], ["O", 0.0549, 0.8989, 0.4853], ["O", 0.4946, 0.6982, 0.362], ["Ga", 0.8749, 0.1221, 0.3475], ["Ga", 0.0854, 0.9857, 0.3468], ["Ga", 0.8771, 0.643, 0.3324], ["Ga", 0.6172, 0.286, 0.9648], ["O", 0.88, 0.5378, 0.2052], ["O", 0.0124, 0.3417, 0.5188], ["O", 0.2322, 0.9506, 0.2952], ["Ga", 0.9505, 0.1873, 0.7633], ["O", 0.7793, 0.6508, 0.991], ["O", 0.0018, 0.3443, 0.1058], ["O", 0.5499, 0.6367, 0.8559], ["Ta", 0.9073, 0.2207, 0.068], ["Ga", 0.4949, 0.7371, 0.1889], ["O", 0.8833, 0.6287, 0.7998], ["O", 0.0928, 0.6759, 0.2021], ["Ga", 0.0309, 0.5035, 0.1378], ["O", 0.7395, 0.6113, 0.3986], ["Ga", 0.3566, 0.7751, 0.3863], ["O", 0.0075, 0.1871, 0.9202], ["Ga", 0.3543, 0.0514, 0.2627], ["O", 0.5254, 0.9774, 0.8986], ["O", 0.2093, 0.273, 0.3814], ["Ga", 0.1412, 0.6067, 0.3384], ["O", 0.2467, 0.3652, 0.5985], ["O", 0.6227, 0.3394, 0.1232], ["O", 0.6622, 0.3036, 0.5692], ["O", 0.3689, 0.2085, 0.2438], ["O", 0.8522, 0.0761, 0.5039], ["O", 0.6713, 0.8062, 0.8085], ["Ga", 0.1465, 0.0384, 0.6942], ["O", 0.5957, 0.2202, 0.7993], ["O", 0.073, 0.5297, 0.688], ["O", 0.68, 0.4779, 0.7874], ["O", 0.5012, 0.1681, 0.0025], ["O", 0.4293, 0.0394, 0.6808], ["Ga", 0.3917, 0.2523, 0.0917], ["Ta", 0.8726, 0.9079, 0.1375], ["Ta", 0.4965, 0.3532, 0.4916], ["O", 0.5779, 0.8797, 0.2281], ["Ta", 0.211, 0.8554, 0.8742], ["O", 0.8425, 0.8325, 0.6163], ["O", 0.6563, 0.871, 0.4618], ["O", 0.4604, 0.0154, 0.3855], ["O", 0.2235, 0.6936, 0.4476], ["Ta", 0.7645, 0.3783, 0.6861], ["O", 0.9045, 0.3654, 0.7876], ["Ta", 0.1814, 0.2187, 0.8887], ["Ga", 0.2909, 0.3696, 0.2851], ["Ta", 0.5577, 0.9833, 0.0725], ["O", 0.667, 0.1427, 0.4053], ["O", 0.5009, 0.395, 0.9186], ["O", 0.0244, 0.8915, 0.2323], ["O", 0.3328, 0.5354, 0.7844], ["Ga", 0.9565, 0.7003, 0.9311], ["Ga", 0.7528, 0.6262, 0.1409], ["O", 0.9375, 0.8343, 0.0109], ["Ta", 0.4887, 0.496, 0.7938], ["Ga", 0.3796, 0.0434, 0.5285], ["O", 0.4033, 0.9954, 0.1236], ["Ga", 0.7234, 0.6387, 0.8432], ["O", 0.9821, 0.0272, 0.7111], ["O", 0.4968, 0.4438, 0.6341], ["O", 0.3877, 0.4362, 0.4011], ["Ta", 0.4732, 0.118, 0.814], ["O", 0.2416, 0.2287, 0.0361], ["O", 0.1753, 0.8771, 0.6935], ["O", 0.5909, 0.3644, 0.3412], ["Ga", 0.5373, 0.4493, 0.206], ["Ga", 0.1746, 0.8189, 0.1796], ["O", 0.8186, 0.7579, 0.2207], ["O", 0.2192, 0.0897, 0.5529], ["Ga", 0.5145, 0.7981, 0.8819], ["O", 0.434, 0.2111, 0.5141], ["O", 0.3355, 0.8768, 0.5093], ["O", 0.3379, 0.2156, 0.8213], ["Ga", 0.6264, 0.7016, 0.4495], ["Ga", 0.7173, 0.1438, 0.5701], ["Ta", 0.1514, 0.2555, 0.5257], ["Ga", 0.9891, 0.4942, 0.8302], ["Ga", 0.9858, 0.4958, 0.5536], ["Ga", 0.2119, 0.4541, 0.7246], ["O", 0.0151, 0.5529, 0.9811], ["O", 0.2051, 0.8701, 0.0345], ["O", 0.3601, 0.8018, 0.8414], ["O", 0.8244, 0.2301, 0.2355], ["Ga", 0.6627, 0.2419, 0.2537], ["O", 0.6045, 0.713, 0.6076], ["O", 0.1504, 0.3796, 0.8562], ["Ga", 0.1864, 0.8227, 0.5467], ["O", 0.1954, 0.035, 0.8526], ["O", 0.8098, 0.2082, 0.6924], ["O", 0.7737, 0.245, 0.9791], ["O", 0.5913, 0.5982, 0.1701], ["Ga", 0.9327, 0.9583, 0.5764], ["O", 0.1026, 0.7384, 0.8621], ["O", 0.1584, 0.4695, 0.2556], ["O", 0.1071, 0.2071, 0.7088], ["O", 0.6568, 0.0139, 0.6454], ["Ta", 0.6869, 0.853, 0.6478], ["O", 0.9367, 0.0664, 0.1139], ["O", 0.3327, 0.7544, 0.2254], ["Ta", 0.6332, 0.9859, 0.3441], ["O", 0.7277, 0.9497, 0.0631], ["O", 0.6045, 0.0966, 0.1996], ["O", 0.0016, 0.5995, 0.4291], ["O", 0.8313, 0.4855, 0.5906], ["O", 0.032, 0.1299, 0.3711], ["O", 0.7991, 0.984, 0.2925]]}, "structure_after_r2scan": {"lattice_angstrom": [[11.324, 0.132, -0.232], [0.132, 11.292, 0.077], [-0.232, 0.077, 11.597]], "sites_fractional": [["O", 0.5257, 0.8075, 0.0434], ["O", 0.3818, 0.4274, 0.1584], ["O", 0.0598, 0.8946, 0.49], ["O", 0.4956, 0.6953, 0.3582], ["Ga", 0.8669, 0.1241, 0.3584], ["Ga", 0.0893, 0.987, 0.3552], ["Ga", 0.8729, 0.6372, 0.3261], ["Ga", 0.6153, 0.2842, 0.9597], ["O", 0.879, 0.5361, 0.198], ["O", 0.9997, 0.3417, 0.5055], ["O", 0.2385, 0.9661, 0.3071], ["Ga", 0.9553, 0.1792, 0.767], ["O", 0.7737, 0.6576, 0.9853], ["O", 0.0108, 0.3424, 0.1105], ["O", 0.5444, 0.636, 0.8508], ["Ta", 0.9089, 0.2246, 0.0753], ["Ga", 0.4925, 0.7401, 0.1894], ["O", 0.8791, 0.6274, 0.8007], ["O", 0.0918, 0.6725, 0.2001], ["Ga", 0.0336, 0.5066, 0.1378], ["O", 0.7399, 0.5985, 0.3924], ["Ga", 0.3575, 0.7768, 0.3846], ["O", 0.0126, 0.1887, 0.9241], ["Ga", 0.3567, 0.0618, 0.2635], ["O", 0.516, 0.9736, 0.9004], ["O", 0.2115, 0.2637, 0.3753], ["Ga", 0.1389, 0.6068, 0.3421], ["O", 0.2363, 0.3611, 0.5853], ["O", 0.5943, 0.3314, 0.1226], ["O", 0.6669, 0.2997, 0.5666], ["O", 0.3791, 0.2194, 0.2405], ["O", 0.8582, 0.068, 0.5141], ["O", 0.6639, 0.8069, 0.8032], ["Ga", 0.1582, 0.0432, 0.6951], ["O", 0.5932, 0.2177, 0.7995], ["O", 0.0658, 0.5298, 0.681], ["O", 0.6781, 0.4721, 0.7918], ["O", 0.5032, 0.1641, 0.9999], ["O", 0.4248, 0.0376, 0.6834], ["Ga", 0.4101, 0.2719, 0.0924], ["Ta", 0.8728, 0.9107, 0.1425], ["Ta", 0.4997, 0.3523, 0.4911], ["O", 0.5814, 0.8793, 0.2287], ["Ta", 0.2052, 0.8564, 0.8775], ["O", 0.8457, 0.8282, 0.6292], ["O", 0.6666, 0.8603, 0.4574], ["O", 0.4697, 0.0185, 0.3884], ["O", 0.2274, 0.6956, 0.4456], ["Ta", 0.7642, 0.3765, 0.6898], ["O", 0.9082, 0.364, 0.7853], ["Ta", 0.1829, 0.2227, 0.8916], ["Ga", 0.2911, 0.3688, 0.2848], ["Ta", 0.5519, 0.9851, 0.0735], ["O", 0.6851, 0.1448, 0.3994], ["O", 0.4935, 0.3945, 0.9176], ["O", 0.0308, 0.8913, 0.2399], ["O", 0.3271, 0.5311, 0.7688], ["Ga", 0.9498, 0.702, 0.9316], ["Ga", 0.751, 0.6307, 0.1321], ["O", 0.9351, 0.8306, 0.0217], ["Ta", 0.4847, 0.4943, 0.7893], ["Ga", 0.3847, 0.0427, 0.5279], ["O", 0.3999, 0.9988, 0.1279], ["Ga", 0.719, 0.6352, 0.8382], ["O", 0.9936, 0.0183, 0.7203], ["O", 0.4993, 0.4408, 0.6323], ["O", 0.385, 0.4376, 0.4026], ["Ta", 0.4673, 0.1192, 0.814], ["O", 0.2581, 0.2403, 0.0309], ["O", 0.1899, 0.8785, 0.695], ["O", 0.5921, 0.3676, 0.3417], ["Ga", 0.534, 0.4579, 0.2115], ["Ga", 0.1691, 0.8175, 0.1768], ["O", 0.8153, 0.7586, 0.2192], ["O", 0.2203, 0.0882, 0.5509], ["Ga", 0.5112, 0.7984, 0.8841], ["O", 0.4395, 0.2083, 0.5127], ["O", 0.3474, 0.8738, 0.5113], ["O", 0.3341, 0.224, 0.8136], ["Ga", 0.6314, 0.6928, 0.4479], ["Ga", 0.723, 0.1397, 0.5723], ["Ta", 0.1409, 0.2496, 0.5102], ["Ga", 0.9947, 0.4947, 0.8283], ["Ga", 0.9747, 0.4953, 0.5493], ["Ga", 0.2057, 0.4452, 0.7118], ["O", 0.0163, 0.5529, 0.981], ["O", 0.1975, 0.8719, 0.0353], ["O", 0.352, 0.7893, 0.8561], ["O", 0.8236, 0.2307, 0.2308], ["Ga", 0.6594, 0.2425, 0.2533], ["O", 0.6103, 0.7037, 0.6033], ["O", 0.1475, 0.386, 0.8503], ["Ga", 0.199, 0.8215, 0.5516], ["O", 0.2061, 0.0388, 0.8553], ["O", 0.8084, 0.2009, 0.7012], ["O", 0.7742, 0.2631, 0.9845], ["O", 0.5921, 0.6011, 0.1663], ["Ga", 0.9425, 0.9475, 0.5874], ["O", 0.0882, 0.7482, 0.8588], ["O", 0.154, 0.4672, 0.263], ["O", 0.1055, 0.2082, 0.706], ["O", 0.6472, 0.0101, 0.6297], ["Ta", 0.6867, 0.8481, 0.6446], ["O", 0.9434, 0.0665, 0.1144], ["O", 0.3291, 0.763, 0.2252], ["Ta", 0.637, 0.983, 0.3444], ["O", 0.726, 0.96, 0.0662], ["O", 0.6016, 0.0954, 0.2039], ["O", 0.9996, 0.6007, 0.4273], ["O", 0.8226, 0.4883, 0.5952], ["O", 0.0279, 0.1319, 0.3838], ["O", 0.8065, 0.9819, 0.2956]]}, "notes_on_the_results": {"known_limit": "Against 12 measured cases on GaN and SiC, ten of this method's conduction edges were within about 0.8 eV, as often high as low. MgO's was about 3 eV too low, and that of an oxide of Al and Ti 1.5 eV too high. So a change in the barrier for electrons between insulators was no better than predicting none. "}, "run_times": ["r²SCAN and HSE06 on the channel's crystal in our DFT code (4 atoms): 11 s on 16 vCPUs (Intel Xeon).", "melt, quench and vibrations of the glass with PET-MAD, 6 runs (112 atoms): 1,640 to 2,777 s each on 4 vCPUs (AMD EPYC).", "r²SCAN relaxation of the glass in our DFT code, 6 runs (112 atoms): 153 to 510 s each on 16 vCPUs (AMD EPYC, Intel Xeon).", "levels of the glass in our DFT code, once with HSE06 and twice with dielectric-dependent PBE0, 6 runs (112 atoms): 334 to 880 s each on 16 vCPUs (AMD EPYC, Intel Xeon).", "melt and quench of the insulator on the channel with PET-MAD, 10 runs (289 atoms): 1,078 to 2,201 s each on 16 vCPUs (AMD EPYC).", "r²SCAN relaxation of the stack in our DFT code, 10 runs (379 atoms): 323 to 962 s each on 16 vCPUs (AMD EPYC, Intel Xeon)."]}